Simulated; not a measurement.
{"material": "amorphous SiO₂/largely crystalline HfO₂ with an oxide layer of 50% Ca and 50% Sn", "family": "dipole layers between amorphous silica and largely crystalline hafnia", "design": {"dopant": "Sn", "codopant": "Ca", "share": 50}, "added_cations_1e14_per_cm2": {"Ca": 3.63, "Sn": 3.63}, "method": "Learned potentials made this structure. NEP89 quenched the two films, and PET-MAD relaxed them, and then, with every mass set to 25 u, melted the middle of the stack at 5000 K, held it at 3200 K for 4.5 ps, cooled it to 1400 K in 9 ps and then to 100 K, and relaxed it. r²SCAN at 500 eV (PAW, Γ point, dipole correction) then relaxed it for up to 12 steps, towards 0.12 eV/Å. Atoms tagged 0 stayed where the potentials put them, and those tagged 2 moved as one body. The undoped stacks' and crystalline oxides' values were calculated beforehand in the DFT code, with the same PAW files. A threshold shift is the vacuum step of a blank, which is the same stack with a layer of HfO₂, less this stack's.", "check_against_measurements": "This method missed its check: for six elements, differences between mean shifts were 0.32 V off, where 0.25 was allowed and predicting no change gives 0.44. That supports a large change's direction, and not its size. The other quantities are unchecked. No measured shift was compared for Ca. No measured shift was compared for Sn.", "limits": "There is no silicon channel, gate metal or fixed charge, and the layer was put at the interface by hand. The potentials have no explicit long-range electrostatics. PET-MAD's energies favour large dipoles more than r²SCAN's do, so it probably exaggerates differences between layers. The slab's free faces can set its gap. The melt's height is fixed by an assumed volume for each oxide, which the added thickness mostly repeats.", "note": "This is one small glass. Its step scatters from glass to glass by 0.6 to 1.2 V, depending on the layer, so only the mean of many is a prediction. A state's shares are as the DFT code divides it among the atoms, and another division would give other shares.", "zero_of_the_shifts": "The blank only adds HfO₂ to HfO₂, which should shift nothing, yet its vacuum step lies 0.26 ± 0.05 V from that of the stack with no layer, for an unknown cause. So the zero of these shifts is unsure by about that much, and those from the blank were mostly more negative than the measured ones.", "threshold_shift_of_all_cells_V": {"mean": -0.522, "standard_error": 0.074, "cells": 123, "mean_from_the_stack_with_no_layer": -0.273}, "r2SCAN": {"vacuum_step_hafnia_less_silica_eV": -0.882, "slab_gap_eV": 2.969, "highest_filled_state_shares": {"O": 0.96, "Si": 0.0, "Hf": 0.04, "Sn": 0.0, "Ca": 0.0}, "lowest_empty_state_shares": {"O": 0.57, "Si": 0.09, "Hf": 0.01, "Sn": 0.32, "Ca": 0.02}, "threshold_shift_V": -0.579, "largest_force_left_eV_per_angstrom": 0.075, "dopants": {"Ca": {"effective_coordination_number": 4.02, "oxygen_bond_angstrom": 2.285, "share_of_its_oxygens_on_Si": 0.33, "share_of_its_oxygens_on_Hf": 0.6}, "Sn": {"effective_coordination_number": 5.29, "oxygen_bond_angstrom": 2.057, "share_of_its_oxygens_on_Si": 0.47, "share_of_its_oxygens_on_Hf": 0.42}}, "Si_O_Si_bridges": 41, "oxygens_on_one_Si": 14, "O_O_bonds": 0}, "structure_from_the_learned_potentials": {"cell_angstrom": [10.5, 10.5, 29.0], "elements": "O Si O O O O O O O O O O O Si Si Si O O Si Si O O O O Si Si O Si Si O Si O Si O O O O Si O Si Si O O O Si O O O O O Si O O O O O O O Si O Si O Si O O Si Si Si Si O O O Hf O O Hf Hf O O O O O O O O O O O O Hf O O O Hf O Hf O O O O O O Hf O Hf O O Hf Hf Hf O O Hf O O O Hf Hf O O O O Hf O Hf Hf O Hf O Hf O Hf O O Hf Hf O O O Hf O O O Hf O Sn O O Ca Ca O O O O Ca O Sn Sn O O Sn Ca O O", "tags": "01100111000100001100110111110001100100111000001010010110000111100011001111121122222111212221111211212221112211212222112211212122112221122211121211111111111111111111", "positions_angstrom": [[9.02, 7.674, 6.187], [6.802, 0.075, 11.861], [8.34, 6.135, 11.613], [6.569, 7.898, 8.797], [5.704, 0.952, 7.839], [2.065, 1.734, 12.862], [0.491, 6.967, 11.323], [2.492, 1.585, 10.101], [7.184, 9.766, 6.249], [5.627, 4.313, 5.621], [6.888, 3.154, 7.506], [1.534, 3.69, 11.222], [9.786, 10.264, 6.147], [10.114, 6.482, 6.525], [3.222, 9.884, 6.467], [6.782, 3.162, 5.878], [9.493, 7.658, 13.432], [4.096, 8.368, 10.891], [4.653, 4.762, 6.887], [9.652, 3.538, 6.162], [5.566, 5.996, 10.418], [10.09, 1.896, 13.754], [3.261, 10.345, 8.019], [5.818, 2.822, 9.886], [8.815, 4.593, 11.632], [4.636, 5.72, 11.685], [1.732, 9.608, 10.036], [9.395, 7.365, 11.828], [9.175, 4.836, 8.784], [6.327, 1.685, 5.387], [5.993, 0.391, 6.315], [6.972, 10.129, 10.298], [9.914, 0.646, 12.63], [0.166, 2.249, 6.02], [3.303, 5.57, 6.462], [9.867, 4.511, 12.84], [5.41, 5.811, 7.853], [2.508, 6.942, 6.879], [2.117, 8.703, 18.111], [6.065, 3.032, 11.465], [7.744, 8.889, 9.527], [2.224, 7.022, 8.472], [3.272, 8.268, 6.387], [9.987, 6.098, 8.117], [8.67, 9.215, 6.678], [1.891, 0.118, 5.846], [8.752, 8.403, 10.746], [4.352, 3.371, 7.723], [5.004, 4.146, 12.095], [10.084, 5.055, 5.715], [0.534, 0.724, 6.55], [9.586, 4.281, 10.238], [1.067, 7.062, 6.168], [0.064, 1.332, 11.287], [7.556, 3.58, 11.893], [8.748, 9.251, 8.299], [8.274, 3.358, 5.306], [9.363, 3.619, 7.745], [5.638, 2.512, 8.312], [3.26, 8.84, 13.35], [2.294, 0.704, 16.285], [0.318, 7.592, 15.912], [1.177, 2.375, 14.071], [4.597, 10.316, 5.747], [0.81, 0.624, 8.179], [6.348, 6.304, 9.053], [1.538, 2.097, 11.326], [4.524, 8.442, 12.451], [2.168, 0.381, 9.069], [7.698, 5.417, 9.048], [3.019, 5.928, 11.36], [5.013, 6.843, 12.858], [0.334, 7.575, 18.294], [0.267, 6.115, 19.745], [7.252, 8.835, 19.963], [2.093, 0.73, 23.261], [2.102, 10.091, 19.586], [7.436, 6.154, 19.715], [3.842, 7.128, 23.693], [3.842, 9.936, 23.634], [7.341, 9.937, 23.641], [7.344, 1.879, 23.692], [3.843, 4.686, 23.639], [7.392, 0.849, 19.766], [7.37, 3.616, 19.94], [3.863, 6.073, 19.555], [9.083, 4.733, 21.685], [2.089, 9.798, 15.582], [9.091, 7.454, 21.878], [9.092, 0.732, 23.264], [5.591, 9.981, 21.68], [9.117, 8.851, 18.137], [9.201, 1.118, 18.025], [1.403, 8.584, 14.182], [0.367, 8.815, 20.011], [2.093, 5.98, 23.266], [9.217, 3.61, 17.978], [3.779, 6.939, 16.158], [9.082, 9.981, 21.68], [0.299, 9.91, 13.153], [7.34, 4.688, 23.647], [5.592, 4.732, 21.684], [5.594, 0.731, 23.265], [5.784, 6.405, 17.872], [5.674, 5.017, 19.507], [3.867, 8.849, 20.026], [3.842, 1.876, 23.691], [0.343, 3.317, 22.166], [0.319, 2.281, 18.468], [2.099, 4.929, 19.529], [2.09, 4.728, 21.683], [0.394, 0.876, 19.916], [3.844, 8.566, 22.163], [2.093, 2.202, 21.874], [5.593, 7.453, 21.88], [2.09, 9.977, 21.678], [3.845, 7.498, 18.06], [9.076, 4.984, 19.487], [0.34, 9.936, 23.631], [0.343, 7.128, 23.691], [3.738, 0.872, 19.636], [9.096, 6.375, 17.677], [0.343, 8.565, 22.162], [1.521, 3.951, 14.183], [7.343, 3.322, 22.169], [9.104, 10.259, 19.585], [7.344, 7.13, 23.694], [3.843, 3.317, 22.165], [0.36, 3.589, 20.025], [7.446, 2.281, 18.181], [0.344, 1.877, 23.69], [9.091, 5.983, 23.269], [5.595, 2.204, 21.88], [5.679, 1.141, 18.113], [5.576, 10.195, 19.576], [5.594, 5.982, 23.27], [9.093, 2.205, 21.878], [0.341, 4.687, 23.637], [5.485, 8.99, 17.9], [3.991, 2.368, 18.301], [3.847, 3.59, 20.012], [2.092, 7.451, 21.876], [5.561, 3.656, 18.009], [7.342, 8.571, 22.166], [2.123, 3.452, 18.032], [7.383, 7.668, 18.211], [7.89, 5.398, 15.029], [1.69, 6.591, 13.806], [5.856, 0.191, 16.134], [2.026, 5.604, 15.822], [1.916, 6.201, 17.933], [8.303, 0.313, 12.517], [5.857, 9.45, 12.637], [3.795, 1.292, 16.374], [5.806, 6.376, 15.501], [7.375, 8.021, 16.081], [1.292, 5.191, 12.48], [2.284, 7.743, 10.276], [7.264, 1.999, 16.171], [1.738, 0.811, 17.821], [8.97, 6.983, 15.424], [8.397, 3.262, 14.782], [1.343, 1.823, 15.57], [6.022, 1.517, 12.081]]}, "structure_after_r2SCAN": {"cell_angstrom": [10.5, 10.5, 29.0], "elements": "O Si O O O O O O O O O O O Si Si Si O O Si Si O O O O Si Si O Si Si O Si O Si O O O O Si O Si Si O O O Si O O O O O Si O O O O O O O Si O Si O Si O O Si Si Si Si O O O Hf O O Hf Hf O O O O O O O O O O O O Hf O O O Hf O Hf O O O O O O Hf O Hf O O Hf Hf Hf O O Hf O O O Hf Hf O O O O Hf O Hf Hf O Hf O Hf O Hf O O Hf Hf O O O Hf O O O Hf O Sn O O Ca Ca O O O O Ca O Sn Sn O O Sn Ca O O", "tags": "01100111000100001100110111110001100100111000001010010110000111100011001111121122222111212221111211212221112211212222112211212122112221122211121211111111111111111111", "positions_angstrom": [[9.02, 7.674, 6.187], [6.821, 0.125, 11.789], [8.382, 6.188, 11.586], [6.569, 7.898, 8.797], [5.704, 0.952, 7.839], [2.127, 1.776, 12.704], [0.526, 6.981, 11.168], [2.539, 1.629, 10.01], [7.184, 9.766, 6.249], [5.627, 4.313, 5.621], [6.888, 3.154, 7.506], [1.581, 3.751, 11.07], [9.786, 10.264, 6.147], [10.114, 6.482, 6.525], [3.222, 9.884, 6.467], [6.782, 3.162, 5.878], [9.677, 7.72, 13.29], [4.265, 8.344, 10.675], [4.653, 4.762, 6.887], [9.652, 3.538, 6.162], [5.624, 5.931, 10.415], [10.158, 1.946, 13.62], [3.261, 10.345, 8.019], [5.796, 2.835, 9.879], [8.809, 4.631, 11.616], [4.65, 5.716, 11.646], [1.774, 9.63, 10.064], [9.466, 7.4, 11.71], [9.175, 4.836, 8.784], [6.327, 1.685, 5.387], [5.993, 0.391, 6.315], [6.957, 10.166, 10.231], [9.938, 0.715, 12.494], [0.166, 2.249, 6.02], [3.303, 5.57, 6.462], [9.906, 4.54, 12.781], [5.41, 5.811, 7.853], [2.508, 6.942, 6.879], [2.352, 8.771, 17.724], [6.056, 3.064, 11.455], [7.726, 8.907, 9.504], [2.224, 7.022, 8.472], [3.272, 8.268, 6.387], [9.987, 6.098, 8.117], [8.67, 9.215, 6.678], [1.891, 0.118, 5.846], [8.747, 8.451, 10.709], [4.352, 3.371, 7.723], [4.974, 4.152, 12.104], [10.084, 5.055, 5.715], [0.534, 0.724, 6.55], [9.595, 4.297, 10.231], [1.067, 7.062, 6.168], [0.078, 1.419, 11.151], [7.532, 3.652, 11.821], [8.748, 9.251, 8.299], [8.274, 3.358, 5.306], [9.363, 3.619, 7.745], [5.638, 2.512, 8.312], [3.206, 8.832, 12.968], [2.559, 0.759, 15.931], [0.492, 7.71, 15.681], [1.241, 2.405, 13.91], [4.597, 10.316, 5.747], [0.81, 0.624, 8.179], [6.348, 6.304, 9.053], [1.559, 2.162, 11.195], [4.586, 8.463, 12.258], [2.168, 0.381, 9.069], [7.698, 5.417, 9.048], [3.063, 5.958, 11.271], [5.06, 6.889, 12.756], [0.59, 7.622, 17.94], [0.493, 6.124, 19.353], [7.476, 8.845, 19.579], [2.346, 0.737, 22.858], [2.372, 10.129, 19.216], [7.687, 6.154, 19.325], [4.095, 7.136, 23.29], [4.095, 9.943, 23.23], [7.594, 9.945, 23.238], [7.597, 1.886, 23.288], [4.096, 4.694, 23.236], [7.631, 0.844, 19.367], [7.649, 3.621, 19.516], [4.111, 6.083, 19.192], [9.336, 4.74, 21.282], [2.268, 9.872, 15.239], [9.344, 7.461, 21.474], [9.345, 0.739, 22.86], [5.844, 9.988, 21.277], [9.348, 8.865, 17.788], [9.456, 1.152, 17.643], [1.427, 8.611, 13.96], [0.624, 8.851, 19.626], [2.346, 5.988, 22.862], [9.471, 3.646, 17.447], [4.009, 7.0, 15.808], [9.335, 9.989, 21.276], [0.326, 9.981, 12.981], [7.594, 4.696, 23.244], [5.845, 4.74, 21.281], [5.847, 0.738, 22.862], [6.005, 6.447, 17.526], [5.908, 5.029, 19.115], [4.115, 8.852, 19.624], [4.095, 1.884, 23.288], [0.596, 3.324, 21.762], [0.59, 2.303, 18.019], [2.344, 4.952, 19.145], [2.343, 4.736, 21.28], [0.664, 0.902, 19.478], [4.098, 8.574, 21.759], [2.346, 2.209, 21.471], [5.846, 7.461, 21.477], [2.343, 9.984, 21.275], [4.076, 7.538, 17.718], [9.324, 4.984, 19.059], [0.593, 9.943, 23.228], [0.596, 7.136, 23.288], [4.022, 0.898, 19.321], [9.328, 6.395, 17.303], [0.596, 8.573, 21.758], [1.576, 3.975, 14.026], [7.596, 3.329, 21.765], [9.377, 10.293, 19.197], [7.597, 7.137, 23.291], [4.096, 3.325, 21.762], [0.584, 3.592, 19.578], [7.653, 2.266, 17.832], [0.597, 1.884, 23.287], [9.344, 5.99, 22.865], [5.848, 2.211, 21.476], [5.888, 1.157, 17.72], [5.807, 10.216, 19.189], [5.847, 5.989, 22.866], [9.346, 2.213, 21.474], [0.594, 4.694, 23.233], [5.686, 9.03, 17.512], [4.207, 2.369, 17.935], [4.078, 3.598, 19.611], [2.346, 7.458, 21.473], [5.776, 3.672, 17.625], [7.595, 8.578, 21.762], [2.386, 3.548, 17.596], [7.593, 7.702, 17.87], [8.06, 5.476, 14.772], [1.764, 6.598, 13.642], [6.101, 0.233, 15.719], [2.361, 5.552, 15.56], [2.185, 6.279, 17.598], [8.33, 0.366, 12.402], [5.889, 9.478, 12.563], [4.041, 1.376, 15.89], [6.02, 6.458, 15.138], [7.579, 8.101, 15.777], [1.292, 5.224, 12.335], [2.377, 7.778, 10.248], [7.492, 2.001, 15.839], [2.175, 0.914, 17.516], [9.161, 7.02, 15.215], [8.823, 3.434, 14.932], [1.443, 1.85, 15.406], [6.027, 1.542, 12.052]]}, "run_times": ["melt and quench of 2 cells with the learned potential PET-MAD, 64 runs (164 atoms): 2,916 to 5,098 s each on 4 vCPUs (AMD EPYC, Intel Xeon).", "r²SCAN relaxation, 128 runs (164 atoms): 119 to 1,020 s each on 16 vCPUs (AMD EPYC, Intel Xeon).", "HSE06 single point, 2 runs (164 atoms): 821 to 843 s each on 16 vCPUs (Intel Xeon)."]}